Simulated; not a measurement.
{"subject": "Diffusion of Ru along the coincidence interface of Cu(111) with N-terminated wurtzite AlN(000-1)", "series": ["Solutes and the host's own atoms diffusing along the coincidence interface of Cu(111) with N-terminated wurtzite AlN(000-1), in which the moving element changes", "Diffusion of Ru along interfaces of Cu (fcc), in which the liner or cap changes"], "method": "Plane-wave PAW r²SCAN, at a cutoff of 510 eV, with no spin–orbit coupling, zero-point energy, tunnelling or entropy. The periodic cell has 160 sites and one defect, 9.1 Å from its images. Its size is fixed, as are the atoms at its second interface, 14.5 Å away through the Cu and 10.2 Å on the other side. The perfect crystal's cell has 108 sites, and meshes that are about as dense. A learned potential proposed the defect's forms and the hops between them, some of several atoms at once, from 4.5 Å into the Cu, where heights are negative, to 1.0 Å beyond the interface. The guest wasn't tried on the sites of the AlN or inside that, where it may lie lower. An optimiser of ours then relaxed on r²SCAN's forces the forms that might be lowest, and the forms and saddles of the lowest routes, aiming at 0.03 eV/Å, on 6 k-points and with a Gaussian smearing of 0.25 eV. It passed by those of the host's hops that the potential, corrected by the case's DFT results, put about 0.3 eV or more under their route's top. For some lesser hop it found only a path that stays under the route's top, and no saddle. Hops in which atoms pass from site to site in a ring round the cell were left out. Each relaxed hop was traced from end to end, in steps that move no atom by more than about 1 Å, so a short one may have no points but its ends and its top. No frequencies were calculated. Each energy is a single point on 34 k-points, with a search for lower electronic states, extrapolated from a smearing of 0.15 eV. There the program solves a few k-points and interpolates to the rest, and the search's trials take a coarser mesh. The other methods are such single points on r²SCAN's deciding structures, on 34 k-points, scaled to their own volume of Cu: PBEsol (480 eV, lengths × 0.9964) and RPBE (480 eV, lengths × 1.0269). Lengths, charges and moments are r²SCAN's. A route is a chain of hops that carries Ru on without end, at least partly along the named direction, and its migration barrier is its highest point over that defect's lowest form. A guest and its vacancy or extra atom travel together, within about half the cell's width, so routes on which they part are left out. Each activation energy counts from the lowest state in its own cell, so where the interface binds the mover it can have a higher one than the crystal and still carry more. An activation energy adds the cost of forming that defect from the lowest state of Ru in the same cell, with the host's atoms taken from or given to the perfect crystal.", "known_errors": "In random cases without a gap, a second search, twice as hard and on another potential, changed the easiest direction's value by 0.03 eV on average (2% of the mean value), and by over 0.1 eV in 4 of 32, and the other direction's by 0.02 eV on average (1% of the mean value), and by over 0.1 eV in 3 of 32. In tests, mostly of metals' grain boundaries, a new search in a cell of about twice the area changed the easiest direction's value by 0.15 eV on average (8% of the mean value), and by over 0.1 eV in 7 of 12, and the other direction's by 0.13 eV on average (6% of the mean value), and by over 0.1 eV in 3 of 11. One ordered boundary or interface at 0 K isn't a real one, which is more disordered and has many routes.", "lab_check": "This sort missed its lab check, of activation energies along wires' interfaces. Differences between liners or caps were off by 0.39 eV, or 128% of their measured size. Real liners and caps are often amorphous, and ours are crystals.", "clean_interface": {"method": "r²SCAN", "surface_cells_of_wire_and_partner": [13, 9], "angle_between_their_shortest_lattice_vectors_deg": 13.9, "wire_strain_percent": 0, "partner_principal_strains_percent": [-2.2, -2.2], "wire_thickness_A": 14.5, "partner_thickness_A": 10.3, "wire_atoms_in_a_full_layer": 13, "wire_atoms_added_at_the_interface": -3, "wires_outer_layers": [{"atoms": 10, "spacing_from_the_partners_first_layer_A": 1.85}], "pairs_across_the_interface": {"Cu-Al": {"shortest_A": 2.76, "within_3.04_A": {"pairs_per_nm2": 25.0, "mean_A": 2.9}}, "Cu-N": {"shortest_A": 1.92, "within_2.44_A": {"pairs_per_nm2": 16.7, "mean_A": 2.06}}}, "work_of_parting_one_layer_within_the_wire_J_m2": 3.4, "found_by": "learned potentials' searches over translations and the number of the wire's atoms, with the lowest forms relaxed in r²SCAN. The orientation and termination were chosen, and the interface was kept sharp."}, "in_the_perfect_crystal": [{"defect": "Ru on a site", "searched": {"PET-MAD": {"starts": 5, "forms": 1}, "r²SCAN": {"forms": 1}}, "forms": [{"form": "A", "Ru": {"neighbours_A": {"Cu": [2.55, 2.55, 2.55, 2.55, 2.55, 2.56, 2.56, 2.56, 2.56, 2.56, 2.56, 2.56]}, "next_atom_beyond_those_A": 3.58, "Voronoi_volume_A3": 11.8, "from_the_nearest_Cu_site_A": 0.0, "Bader_charge_e": -0.25, "moment_muB": -0.0}, "over_the_lowest_form_eV": {"r²SCAN": 0.0}}], "lowest_form_over_the_lowest_state_of_Ru_here_eV": {"r²SCAN": 0.0, "PBEsol": 0.0, "RPBE": 0.0}}, {"defect": "Ru in place of Cu, with one Cu vacancy", "searched": {"PET-MAD": {"starts": 20, "forms": 6, "paths": 9}, "r²SCAN": {"forms": 6, "paths": 1}}, "forms": [{"form": "A", "Ru": {"neighbours_A": {"Cu": [2.54, 2.55, 2.55, 2.55, 2.55, 2.55, 2.56, 2.56, 2.56, 2.56, 2.56, 2.56]}, "next_atom_beyond_those_A": 3.56, "Voronoi_volume_A3": 11.8, "from_the_nearest_Cu_site_A": 0.02, "Bader_charge_e": -0.25, "moment_muB": -0.0}, "emptiest_Cu_site_before_it_was_emptied": {"neighbours_A": {"Cu": [2.53, 2.53, 2.53, 2.53, 2.53, 2.53, 2.53, 2.53, 2.53, 2.53, 2.53, 2.53]}, "next_atom_beyond_those_A": 3.58, "Voronoi_volume_A3": 11.4}, "nearest_atom_to_that_site_now_A": 2.48, "Ru_to_that_A": 4.36, "over_the_lowest_form_eV": {"r²SCAN": 0.0}}, {"form": "B", "Ru": {"neighbours_A": {"Cu": [2.55, 2.55, 2.55, 2.56, 2.56, 2.56, 2.56, 2.56, 2.56, 2.56, 2.56, 2.56]}, "next_atom_beyond_those_A": 3.57, "Voronoi_volume_A3": 11.8, "from_the_nearest_Cu_site_A": 0.01, "Bader_charge_e": -0.26, "moment_muB": -0.0}, "emptiest_Cu_site_before_it_was_emptied": {"neighbours_A": {"Cu": [2.53, 2.53, 2.53, 2.53, 2.53, 2.53, 2.53, 2.53, 2.53, 2.53, 2.53, 2.53]}, "next_atom_beyond_those_A": 3.58, "Voronoi_volume_A3": 11.4}, "nearest_atom_to_that_site_now_A": 2.49, "Ru_to_that_A": 5.65, "over_the_lowest_form_eV": {"r²SCAN": 0.05}}, {"form": "C", "Ru": {"neighbours_A": {"Cu": [2.55, 2.55, 2.55, 2.55, 2.56, 2.56, 2.56, 2.56, 2.56, 2.56, 2.56, 2.58]}, "next_atom_beyond_those_A": 3.57, "Voronoi_volume_A3": 11.8, "from_the_nearest_Cu_site_A": 0.01, "Bader_charge_e": -0.25, "moment_muB": 0.0}, "emptiest_Cu_site_before_it_was_emptied": {"neighbours_A": {"Cu": [2.53, 2.53, 2.53, 2.53, 2.53, 2.53, 2.53, 2.53, 2.53, 2.53, 2.53, 2.53]}, "next_atom_beyond_those_A": 3.58, "Voronoi_volume_A3": 11.4}, "nearest_atom_to_that_site_now_A": 2.46, "Ru_to_that_A": 5.04, "over_the_lowest_form_eV": {"r²SCAN": 0.09}}, {"form": "D", "Ru": {"neighbours_A": {"Cu": [2.52, 2.52, 2.52, 2.52, 2.55, 2.55, 2.57, 2.57, 2.58, 2.58, 2.58]}, "next_atom_beyond_those_A": 3.49, "Voronoi_volume_A3": 12.7, "from_the_nearest_Cu_site_A": 0.06, "Bader_charge_e": -0.23, "moment_muB": -0.0}, "emptiest_Cu_site_before_it_was_emptied": {"neighbours_A": {"Cu": [2.53, 2.53, 2.53, 2.53, 2.53, 2.53, 2.53, 2.53, 2.53, 2.53, 2.53, 2.53]}, "next_atom_beyond_those_A": 3.58, "Voronoi_volume_A3": 11.4}, "nearest_atom_to_that_site_now_A": 2.46, "Ru_to_that_A": 2.46, "over_the_lowest_form_eV": {"r²SCAN": 0.13}}], "lowest_form_over_the_lowest_state_of_Ru_here_eV": {"r²SCAN": 1.13, "PBEsol": 1.23, "RPBE": 0.98}, "main_hops": [{"hop": 1, "between_forms": ["D", "D"], "atoms_that_move_A": [["Ru", 2.4]], "Ru_at_the_top": {"neighbours_A": {"Cu": [2.41, 2.41, 2.41, 2.41, 2.73, 2.73, 2.73, 2.73]}, "next_atom_beyond_those_A": 3.28, "Voronoi_volume_A3": 14.8, "Bader_charge_e": -0.04, "moment_muB": 1.37}, "top_over_its_two_ends_eV": {"r²SCAN": [1.14, 1.14]}, "top_over_the_lowest_form_eV": {"r²SCAN": 1.26}}], "lowest_route_in_any_direction": {"hops_in_a_repeat": 5, "repeat_A": 2.53, "highest_hop": 1, "migration_barrier_eV": {"r²SCAN": 1.26, "PBEsol": 1.33, "RPBE": 1.22}}}, {"defect": "Ru as an interstitial, or on a site beside an interstitial Cu atom", "not_calculated": "The learned potential put this defect's forms, and any routes that it found, over 1 eV above another's."}], "at_the_interface": [{"defect": "Ru on a site", "searched": {"PET-MAD": {"starts": 25, "forms": 9}, "r²SCAN": {"forms": 2}}, "forms": [{"form": "A", "Ru": {"height_A": -2.98, "neighbours_A": {"Cu": [2.52, 2.52, 2.52, 2.53, 2.54, 2.54, 2.54, 2.55, 2.55, 2.58, 2.58, 2.58]}, "next_atom_beyond_those_A": 3.55, "Voronoi_volume_A3": 11.6, "from_the_nearest_Cu_site_A": 0.06, "Bader_charge_e": -0.27, "moment_muB": 0.0}, "over_the_lowest_form_eV": {"r²SCAN": 0.0}}, {"form": "B", "Ru": {"height_A": -2.98, "neighbours_A": {"Cu": [2.51, 2.52, 2.53, 2.54, 2.54, 2.54, 2.55, 2.55, 2.56, 2.57, 2.59, 2.61]}, "next_atom_beyond_those_A": 3.5, "Voronoi_volume_A3": 11.7, "from_the_nearest_Cu_site_A": 0.05, "Bader_charge_e": -0.27, "moment_muB": 0.0}, "over_the_lowest_form_eV": {"r²SCAN": 0.07}}], "lowest_form_over_the_lowest_state_of_Ru_here_eV": {"r²SCAN": 0.0, "PBEsol": 0.03, "RPBE": 0.0}}, {"defect": "Ru in place of Cu, with one Cu vacancy", "searched": {"PET-MAD": {"starts": 192, "forms": 172, "paths": 517}, "r²SCAN": {"forms": 20, "paths": 15, "further_tops_looked_at": 11}}, "forms": [{"form": "A", "Ru": {"height_A": -2.97, "neighbours_A": {"Cu": [2.52, 2.52, 2.52, 2.54, 2.54, 2.54, 2.54, 2.54, 2.55, 2.59, 2.59, 2.6]}, "next_atom_beyond_those_A": 3.55, "Voronoi_volume_A3": 11.7, "from_the_nearest_Cu_site_A": 0.05, "Bader_charge_e": -0.27, "moment_muB": 0.0}, "emptiest_Cu_site_before_it_was_emptied": {"height_A": -0.8, "neighbours_A": {"N": [2.41, 2.41, 2.41], "Cu": [2.44, 2.44, 2.44, 2.55, 2.55, 2.55], "Al": [2.88, 2.88, 2.88]}, "next_atom_beyond_those_A": 3.63, "Voronoi_volume_A3": 13.0}, "nearest_atom_to_that_site_now_A": 2.29, "Ru_to_that_A": 5.69, "over_the_lowest_form_eV": {"r²SCAN": 0.0}}, {"form": "B", "Ru": {"height_A": -2.96, "neighbours_A": {"Cu": [2.51, 2.51, 2.54, 2.54, 2.55, 2.55, 2.55, 2.57, 2.57, 2.58, 2.59, 2.62]}, "next_atom_beyond_those_A": 3.5, "Voronoi_volume_A3": 11.8, "from_the_nearest_Cu_site_A": 0.03, "Bader_charge_e": -0.26, "moment_muB": 0.0}, "emptiest_Cu_site_before_it_was_emptied": {"height_A": -0.8, "neighbours_A": {"N": [2.41, 2.41, 2.41], "Cu": [2.44, 2.44, 2.44, 2.55, 2.55, 2.55], "Al": [2.88, 2.88, 2.88]}, "next_atom_beyond_those_A": 3.63, "Voronoi_volume_A3": 13.0}, "nearest_atom_to_that_site_now_A": 2.29, "Ru_to_that_A": 4.41, "over_the_lowest_form_eV": {"r²SCAN": 0.03}}, {"form": "C", "Ru": {"height_A": -2.84, "neighbours_A": {"Cu": [2.48, 2.5, 2.51, 2.52, 2.58, 2.6, 2.62, 2.67, 2.68, 2.71, 2.88]}, "next_atom_beyond_those_A": 3.34, "Voronoi_volume_A3": 13.6, "from_the_nearest_Cu_site_A": 0.24, "Bader_charge_e": -0.13, "moment_muB": 0.89}, "emptiest_Cu_site_before_it_was_emptied": {"height_A": -2.97, "neighbours_A": {"Cu": [2.39, 2.49, 2.5, 2.5, 2.5, 2.5, 2.52, 2.54, 2.55, 2.55, 2.57]}, "next_atom_beyond_those_A": 3.38, "Voronoi_volume_A3": 11.7}, "nearest_atom_to_that_site_now_A": 2.17, "Ru_to_that_A": 2.3, "over_the_lowest_form_eV": {"r²SCAN": 1.11}}, {"form": "D", "Ru": {"height_A": -2.95, "neighbours_A": {"Cu": [2.43, 2.49, 2.52, 2.53, 2.53, 2.54, 2.55, 2.56, 2.58, 2.62]}, "next_atom_beyond_those_A": 3.36, "Voronoi_volume_A3": 13.2, "from_the_nearest_Cu_site_A": 0.08, "Bader_charge_e": -0.2, "moment_muB": 0.0}, "emptiest_Cu_site_before_it_was_emptied": {"height_A": -2.9, "neighbours_A": {"Cu": [2.42, 2.5, 2.51, 2.51, 2.51, 2.53, 2.55, 2.55, 2.55, 2.55, 2.57]}, "next_atom_beyond_those_A": 3.43, "Voronoi_volume_A3": 12.1}, "nearest_atom_to_that_site_now_A": 1.99, "Ru_to_that_A": 2.43, "over_the_lowest_form_eV": {"r²SCAN": 1.18}}, {"form": "E", "Ru": {"height_A": -2.89, "neighbours_A": {"Cu": [2.5, 2.53, 2.54, 2.54, 2.54, 2.55, 2.56, 2.59, 2.61, 2.65, 2.65, 2.65]}, "next_atom_beyond_those_A": 3.44, "Voronoi_volume_A3": 12.1, "from_the_nearest_Cu_site_A": 0.28, "Bader_charge_e": -0.21, "moment_muB": 0.0}, "emptiest_Cu_site_before_it_was_emptied": {"height_A": -2.92, "neighbours_A": {"Cu": [2.49, 2.49, 2.49, 2.49, 2.49, 2.49, 2.54, 2.54, 2.54, 2.57, 2.57, 2.57]}, "next_atom_beyond_those_A": 3.6, "Voronoi_volume_A3": 11.3}, "nearest_atom_to_that_site_now_A": 2.23, "Ru_to_that_A": 4.06, "host_atoms_well_off_their_sites": 1, "over_the_lowest_form_eV": {"r²SCAN": 1.28}}], "lowest_form_over_the_lowest_state_of_Ru_here_eV": {"r²SCAN": 0.42, "PBEsol": 0.54, "RPBE": 0.12}, "main_hops": [{"hop": 1, "between_forms": ["C", "D"], "atoms_that_move_A": [["Ru", 2.23]], "Ru_at_the_top": {"height_A": -2.76, "neighbours_A": {"Cu": [2.41, 2.43, 2.44, 2.48, 2.62, 2.63, 2.77, 2.81, 2.9]}, "next_atom_beyond_those_A": 3.16, "Voronoi_volume_A3": 14.5, "Bader_charge_e": -0.06, "moment_muB": 1.23}, "top_over_its_two_ends_eV": {"r²SCAN": [0.64, 0.57]}, "top_over_the_lowest_form_eV": {"r²SCAN": 1.75}}, {"hop": 2, "between_forms": ["one that isn't listed", "one that isn't listed"], "atoms_that_move_A": [["Cu", 2.27]], "Cu_at_the_top": {"height_A": -2.85, "neighbours_A": {"Cu": [2.3, 2.38, 2.39, 2.46, 2.63, 2.7, 2.77, 2.86], "Ru": [2.48]}, "next_atom_beyond_those_A": 3.27, "Voronoi_volume_A3": 14.0, "Bader_charge_e": 0.05, "moment_muB": 0.05}, "top_over_the_lowest_form_eV": {"r²SCAN": 1.75}}, {"hop": 3, "between_forms": ["one that isn't listed", "one that isn't listed"], "atoms_that_move_A": [["Ru", 2.26], ["Cu", 1.0]], "Ru_at_the_top": {"height_A": -2.86, "neighbours_A": {"Cu": [2.38, 2.44, 2.46, 2.54, 2.57, 2.59, 2.66, 2.73]}, "next_atom_beyond_those_A": 3.0, "Voronoi_volume_A3": 14.7, "Bader_charge_e": -0.06, "moment_muB": 1.33}, "top_over_the_lowest_form_eV": {"r²SCAN": 1.75}}, {"hop": 4, "between_forms": ["C", "E"], "atoms_that_move_A": [["Cu", 2.37]], "Cu_at_the_top": {"height_A": -2.74, "neighbours_A": {"Cu": [2.3, 2.36, 2.42, 2.44, 2.54, 2.74, 2.78, 2.81]}, "next_atom_beyond_those_A": 3.15, "Voronoi_volume_A3": 14.7, "Bader_charge_e": 0.09, "moment_muB": -0.0}, "top_over_its_two_ends_eV": {"r²SCAN": [0.67, 0.49]}, "top_over_the_lowest_form_eV": {"r²SCAN": 1.77}}], "lowest_route_along_[-101]": {"hops_in_a_repeat": 24, "repeat_A": {"[-101]": 2.53, "[1-21]": 8.76}, "highest_hop": 4, "migration_barrier_eV": {"r²SCAN": 1.77, "PBEsol": 1.77, "RPBE": 1.95}}, "lowest_route_along_[1-21]": {"hops_in_a_repeat": 24, "repeat_A": {"[-101]": 2.53, "[1-21]": 8.76}, "highest_hop": 4, "migration_barrier_eV": {"r²SCAN": 1.77, "PBEsol": 1.77, "RPBE": 1.95}}}, {"defect": "Ru as an interstitial, or on a site beside an interstitial Cu atom", "searched": {"PET-MAD": {"starts": 212, "forms": 94, "paths": 929}, "r²SCAN": {"forms": 22, "paths": 15, "further_tops_looked_at": 23}}, "forms": [{"form": "A", "Ru": {"height_A": -2.99, "neighbours_A": {"Cu": [2.51, 2.52, 2.53, 2.54, 2.55, 2.55, 2.55, 2.55, 2.57, 2.57, 2.58, 2.59]}, "next_atom_beyond_those_A": 3.52, "Voronoi_volume_A3": 11.7, "from_the_nearest_Cu_site_A": 0.21, "Bader_charge_e": -0.26, "moment_muB": 0.0}, "Cu_atom_farthest_off_a_site": {"height_A": -0.87, "neighbours_A": {"N": [2.31, 2.33], "Cu": [2.37, 2.44, 2.49, 2.52, 2.53, 2.53, 2.54, 2.7], "Al": [2.65]}, "next_atom_beyond_those_A": 3.02, "Voronoi_volume_A3": 11.8, "from_the_nearest_Cu_site_A": 1.6}, "Ru_to_that_A": 4.43, "host_atoms_well_off_their_sites": 3, "over_the_lowest_form_eV": {"r²SCAN": 0.0}}, {"form": "B", "Ru": {"height_A": -2.99, "neighbours_A": {"Cu": [2.51, 2.51, 2.53, 2.53, 2.54, 2.54, 2.54, 2.56, 2.57, 2.58, 2.59, 2.63]}, "next_atom_beyond_those_A": 3.47, "Voronoi_volume_A3": 11.7, "from_the_nearest_Cu_site_A": 0.25, "Bader_charge_e": -0.26, "moment_muB": 0.0}, "Cu_atom_farthest_off_a_site": {"height_A": -0.88, "neighbours_A": {"N": [2.3, 2.37], "Cu": [2.37, 2.43, 2.48, 2.5, 2.51, 2.52, 2.56, 2.66], "Al": [2.67]}, "next_atom_beyond_those_A": 3.01, "Voronoi_volume_A3": 11.7, "from_the_nearest_Cu_site_A": 1.65}, "Ru_to_that_A": 4.43, "host_atoms_well_off_their_sites": 2, "over_the_lowest_form_eV": {"r²SCAN": 0.03}}, {"form": "C", "Ru": {"height_A": -1.0, "neighbours_A": {"N": [2.01]}, "next_atom_beyond_those_A": 2.48, "Voronoi_volume_A3": 12.8, "from_the_nearest_Cu_site_A": 0.19, "Bader_charge_e": 0.19, "moment_muB": 1.43}, "Cu_atom_farthest_off_a_site": {"height_A": -0.9, "neighbours_A": {"N": [2.29, 2.41], "Cu": [2.35, 2.41, 2.5, 2.51, 2.52, 2.57, 2.57, 2.61], "Al": [2.65]}, "next_atom_beyond_those_A": 3.07, "Voronoi_volume_A3": 11.8, "from_the_nearest_Cu_site_A": 1.54}, "Ru_to_that_A": 4.36, "host_atoms_well_off_their_sites": 3, "over_the_lowest_form_eV": {"r²SCAN": 0.7}}, {"form": "D", "Ru": {"height_A": -0.87, "neighbours_A": {"N": [2.26, 2.29], "Cu": [2.47, 2.48, 2.51, 2.54, 2.57, 2.61, 2.68], "Al": [2.63]}, "next_atom_beyond_those_A": 3.02, "Voronoi_volume_A3": 12.4, "from_the_nearest_Cu_site_A": 1.64, "Bader_charge_e": 0.22, "moment_muB": 1.06}, "host_atoms_well_off_their_sites": 4, "over_the_lowest_form_eV": {"r²SCAN": 1.05}}], "lowest_form_over_the_lowest_state_of_Ru_here_eV": {"r²SCAN": 0.11, "PBEsol": 0.0, "RPBE": 0.24}, "main_hops": [{"hop": 1, "between_forms": ["D", "C"], "atoms_that_move_A": [["Ru", 2.27], ["Cu", 2.27], ["Cu", 1.34]], "Ru_at_the_top": {"height_A": -0.81, "neighbours_A": {"N": [2.32, 2.4, 2.57], "Cu": [2.4, 2.49, 2.6, 2.6, 2.93, 2.96], "Al": [2.83, 2.95, 2.98]}, "next_atom_beyond_those_A": 3.35, "Voronoi_volume_A3": 14.3, "Bader_charge_e": 0.37, "moment_muB": 1.82}, "top_over_its_two_ends_eV": {"r²SCAN": [0.51, 0.86]}, "top_over_the_lowest_form_eV": {"r²SCAN": 1.56}}], "lowest_route_along_[-101]": {"highest_hop": 1, "migration_barrier_eV": {"r²SCAN": 1.56, "PBEsol": 1.73, "RPBE": 1.72}}, "lowest_route_along_[1-21]": {"highest_hop": 1, "migration_barrier_eV": {"r²SCAN": 1.56, "PBEsol": 1.73, "RPBE": 1.72}}}], "result": {"in the perfect crystal": {"carried_in_r²SCAN_by": "Ru in place of Cu, with one Cu vacancy", "activation_energy_eV": {"r²SCAN": 2.39, "PBEsol": 2.56, "RPBE": 2.2}}, "along [-101]": {"carried_in_r²SCAN_by": "Ru as an interstitial, or on a site beside an interstitial Cu atom", "activation_energy_eV": {"r²SCAN": 1.67, "PBEsol": 1.73, "RPBE": 1.96}}, "along [1-21]": {"carried_in_r²SCAN_by": "Ru as an interstitial, or on a site beside an interstitial Cu atom", "activation_energy_eV": {"r²SCAN": 1.67, "PBEsol": 1.73, "RPBE": 1.96}}, "segregation_energy_eV_negative_if_bound": {"r²SCAN": -0.25, "PBEsol": -0.26, "RPBE": -0.26}, "easiest_top_over_the_lowest_state_in_the_perfect_crystal_eV": {"r²SCAN": 1.42, "PBEsol": 1.47, "RPBE": 1.71}, "easiest_direction_less_the_perfect_crystal_eV": {"r²SCAN": -0.72, "PBEsol": -0.84, "RPBE": -0.24}, "agreement": "The methods agree on the sign. In r²SCAN, PBEsol and RPBE the activation energy is lower along the interface. They span 0.60 eV, or 71% of the largest.", "with_the_segregation_energy_counted": {"about": "That difference plus the segregation energy is the change in the activation energy of the flux of Ru, while it's dilute and in equilibrium with the perfect crystal. A strongly bound one soon fills its sites, and then gains less.", "easiest_direction_less_the_perfect_crystal_eV": {"r²SCAN": -0.97, "PBEsol": -1.09, "RPBE": -0.5}, "agreement": "The methods agree on the sign. In r²SCAN, PBEsol and RPBE that flux has a lower activation energy along the interface. They span 0.59 eV, or 54% of the largest."}, "log10_rates": {"about": "The common logarithm of (kT/h) exp(−E/kT), per second, with that activation energy as E. The prefactor is assumed, and entropies and correlation are left out, so it may be off by a few powers of ten.", "at_100_C": {"easiest direction": {"r²SCAN": -9.7, "PBEsol": -10.5, "RPBE": -13.6, "spread": 3.9}, "perfect crystal": {"r²SCAN": -19.4, "PBEsol": -21.7, "RPBE": -16.8, "spread": 4.9}}, "at_400_C": {"easiest direction": {"r²SCAN": 0.6, "PBEsol": 0.2, "RPBE": -1.5, "spread": 2.1}, "perfect crystal": {"r²SCAN": -4.7, "PBEsol": -6.0, "RPBE": -3.3, "spread": 2.7}}}}, "structures": {"of": "Ru as an interstitial, or on a site beside an interstitial Cu atom, at the interface, relaxed in r²SCAN", "cell_A": [[8.849, 2.1896, 0.0], [-6.3207, 6.5687, 0.0], [0.0, 0.0, 24.7168]], "interface_at_z_A": 12.36, "symbols": "N N N N N N N N N Al Al Al Al Al Al Al Al Al Cu Cu Cu Cu Cu Cu Cu Cu Cu Cu Cu Cu Cu N N N N N N N N N Al Al Al Al Al Al Al Al Al N N N N N N N N N Al Al Al Al Al Al Al Al Al N N N N N N N N N Al Al Al Al Al Al Al Al Al Cu Cu Cu Cu Cu Cu Cu Cu Cu Cu Cu Cu Cu Cu Cu Cu Cu Cu Cu Cu Cu Cu Cu Cu Cu Cu Cu Cu Cu Cu Cu Cu Cu Cu Cu Cu Cu Cu Cu Cu Cu Cu Cu Cu Cu Cu Cu Cu Cu Cu Cu Cu Cu Cu Cu Cu Cu Cu Cu Cu Cu Cu Cu Cu Cu Cu Cu Cu Cu Cu Cu Cu Cu Cu Cu Ru", "lowest_form_A": [[-2.94, 5.58, 20.79], [-0.85, 3.39, 20.79], [-0.0, 6.32, 20.79], [1.27, 1.2, 20.8], [2.1, 4.13, 20.8], [2.95, 7.04, 20.79], [4.22, 1.95, 20.8], [5.05, 4.87, 20.79], [7.16, 2.67, 20.79], [-3.35, 7.28, 21.42], [-1.26, 5.09, 21.43], [-0.41, 8.02, 21.44], [0.83, 2.9, 21.42], [1.68, 5.84, 21.44], [2.53, 8.74, 21.44], [3.79, 3.66, 21.42], [-4.21, 4.38, 21.43], [6.73, 4.37, 21.43], [5.06, 5.32, 23.73], [-5.07, 5.36, 23.77], [-0.0, 0.98, 23.82], [-1.25, 3.17, 23.73], [-2.55, 5.35, 23.73], [2.51, 0.97, 23.88], [1.28, 3.16, 23.88], [0.02, 5.35, 23.77], [-1.28, 7.52, 23.82], [3.79, 3.14, 23.88], [2.55, 5.34, 23.82], [1.26, 7.53, 23.75], [6.32, 3.14, 23.77], [-3.43, 7.31, 13.39], [-1.3, 5.12, 13.24], [-0.48, 8.02, 13.31], [0.81, 2.93, 13.32], [1.63, 5.85, 13.25], [8.77, 2.2, 13.25], [3.74, 3.68, 13.29], [-4.28, 4.43, 13.29], [6.68, 4.4, 13.27], [-2.99, 5.61, 13.89], [-0.89, 3.41, 13.82], [-0.06, 6.34, 13.9], [1.2, 1.22, 13.89], [2.06, 4.14, 13.9], [2.9, 7.09, 13.88], [4.16, 1.97, 13.9], [5.01, 4.91, 13.82], [7.08, 2.7, 13.83], [-2.97, 5.6, 15.79], [-0.88, 3.41, 15.76], [-0.03, 6.32, 15.79], [1.22, 1.22, 15.8], [2.08, 4.15, 15.79], [2.9, 7.07, 15.78], [4.18, 1.96, 15.8], [5.02, 4.88, 15.76], [7.12, 2.68, 15.76], [-3.41, 7.31, 16.38], [-1.29, 5.1, 16.39], [-0.45, 8.04, 16.38], [0.8, 2.93, 16.38], [1.65, 5.85, 16.39], [2.48, 8.77, 16.39], [3.77, 3.67, 16.38], [4.6, 6.58, 16.37], [6.7, 4.39, 16.35], [-3.39, 7.3, 18.29], [-1.28, 5.1, 18.28], [-0.44, 8.03, 18.28], [0.82, 2.92, 18.29], [1.67, 5.84, 18.29], [2.5, 8.76, 18.29], [3.77, 3.65, 18.29], [4.61, 6.57, 18.28], [6.72, 4.38, 18.27], [-2.96, 5.59, 18.88], [-0.86, 3.4, 18.88], [-0.02, 6.32, 18.89], [1.25, 1.21, 18.89], [2.09, 4.14, 18.89], [2.93, 7.06, 18.89], [4.2, 1.95, 18.89], [5.04, 4.87, 18.88], [7.14, 2.68, 18.89], [6.37, 4.59, 1.11], [-3.76, 4.58, 1.12], [-5.04, 6.77, 1.18], [0.03, 2.41, 1.17], [-1.23, 4.6, 1.12], [-2.49, 6.77, 1.16], [2.56, 2.4, 1.21], [1.3, 4.61, 1.19], [0.04, 6.78, 1.16], [5.11, 2.39, 1.18], [3.84, 4.6, 1.17], [2.56, 6.78, 1.16], [7.62, 2.39, 1.16], [-1.2, 1.65, 3.21], [-2.46, 3.83, 3.18], [-3.72, 6.02, 3.21], [1.33, 1.64, 3.23], [0.06, 3.84, 3.21], [-1.19, 6.02, 3.2], [3.87, 1.64, 3.22], [2.6, 3.85, 3.23], [1.34, 6.03, 3.23], [6.4, 1.65, 3.22], [5.13, 3.84, 3.2], [3.86, 6.04, 3.21], [2.59, 8.22, 3.23], [-2.43, 5.27, 5.26], [2.63, 0.9, 5.26], [1.36, 3.1, 5.27], [0.1, 5.28, 5.28], [-1.16, 7.46, 5.26], [3.9, 3.09, 5.26], [2.63, 5.28, 5.29], [1.37, 7.47, 5.29], [6.43, 3.09, 5.26], [5.16, 5.28, 5.27], [-4.96, 5.28, 5.28], [0.1, 0.9, 5.29], [-1.16, 3.09, 5.28], [-1.14, 4.53, 7.34], [-2.39, 6.69, 7.3], [2.64, 2.35, 7.3], [1.39, 4.54, 7.35], [0.14, 6.72, 7.35], [5.22, 2.34, 7.3], [3.92, 4.5, 7.34], [2.66, 6.71, 7.35], [7.75, 2.33, 7.34], [6.46, 4.52, 7.32], [-3.67, 4.51, 7.33], [-4.91, 6.71, 7.34], [0.14, 2.35, 7.33], [0.11, 3.79, 9.44], [-1.07, 6.0, 9.44], [3.96, 3.19, 11.42], [2.63, 3.78, 9.42], [1.42, 5.98, 9.43], [6.56, 1.63, 9.41], [5.27, 3.78, 9.41], [3.96, 5.91, 9.4], [2.76, 8.11, 9.43], [-1.06, 1.59, 9.38], [-2.38, 3.75, 9.37], [-3.58, 5.93, 9.42], [1.42, 1.57, 9.42], [1.29, 2.97, 11.43], [0.21, 5.26, 11.49], [-0.95, 7.7, 11.45], [4.23, 7.18, 11.44], [2.65, 5.24, 11.47], [1.53, 7.42, 11.5], [-2.15, 5.04, 11.41], [0.12, 0.77, 11.42], [6.61, 4.48, 11.36], [2.84, 0.81, 11.46], [-2.35, 8.19, 9.37]], "top_of_the_easiest_route_A": [[-2.94, 5.58, 20.79], [-0.85, 3.39, 20.79], [-0.0, 6.32, 20.79], [1.27, 1.2, 20.8], [2.1, 4.13, 20.8], [2.95, 7.04, 20.79], [4.22, 1.95, 20.8], [5.05, 4.87, 20.79], [7.16, 2.67, 20.79], [-3.35, 7.28, 21.42], [-1.26, 5.09, 21.43], [-0.41, 8.02, 21.44], [0.83, 2.9, 21.42], [1.68, 5.84, 21.44], [2.53, 8.74, 21.44], [3.79, 3.66, 21.42], [-4.21, 4.38, 21.43], [6.73, 4.37, 21.43], [5.06, 5.32, 23.73], [-5.07, 5.36, 23.77], [-0.0, 0.98, 23.82], [-1.25, 3.17, 23.73], [-2.55, 5.35, 23.73], [2.51, 0.97, 23.88], [1.28, 3.16, 23.88], [0.02, 5.35, 23.77], [-1.28, 7.52, 23.82], [3.79, 3.14, 23.88], [2.55, 5.34, 23.82], [1.26, 7.53, 23.75], [6.32, 3.14, 23.77], [-3.44, 7.23, 13.32], [-1.3, 5.03, 13.25], [-0.46, 7.94, 13.31], [0.75, 2.85, 13.22], [1.64, 5.7, 13.26], [8.79, 2.08, 13.27], [3.75, 3.55, 13.36], [-4.26, 4.29, 13.29], [6.68, 4.28, 13.32], [-2.99, 5.52, 13.86], [-0.93, 3.32, 13.85], [-0.04, 6.25, 13.85], [1.2, 1.14, 13.86], [2.07, 4.01, 13.88], [2.9, 6.95, 13.88], [4.18, 1.86, 13.9], [5.0, 4.77, 13.9], [7.1, 2.59, 13.89], [-2.98, 5.53, 15.77], [-0.88, 3.34, 15.77], [-0.03, 6.26, 15.77], [1.22, 1.16, 15.77], [2.06, 4.06, 15.78], [2.91, 6.98, 15.77], [4.18, 1.88, 15.8], [5.02, 4.8, 15.8], [7.13, 2.61, 15.79], [-3.41, 7.24, 16.38], [-1.3, 5.05, 16.37], [-0.45, 7.96, 16.39], [0.8, 2.85, 16.39], [1.65, 5.77, 16.38], [2.49, 8.69, 16.39], [3.76, 3.58, 16.39], [4.6, 6.51, 16.38], [6.71, 4.32, 16.38], [-3.39, 7.26, 18.28], [-1.28, 5.07, 18.28], [-0.44, 7.98, 18.29], [0.82, 2.88, 18.29], [1.67, 5.8, 18.28], [2.51, 8.72, 18.28], [3.77, 3.61, 18.29], [4.62, 6.54, 18.28], [6.72, 4.34, 18.28], [-2.96, 5.56, 18.88], [-0.87, 3.37, 18.89], [-0.02, 6.29, 18.89], [1.25, 1.18, 18.9], [2.08, 4.1, 18.9], [2.93, 7.02, 18.89], [4.2, 1.91, 18.89], [5.04, 4.83, 18.88], [7.14, 2.64, 18.89], [6.36, 4.67, 1.11], [-3.77, 4.67, 1.12], [-5.04, 6.86, 1.18], [0.02, 2.49, 1.17], [-1.24, 4.68, 1.11], [-2.5, 6.86, 1.17], [2.56, 2.48, 1.21], [1.3, 4.69, 1.18], [0.04, 6.87, 1.16], [5.1, 2.48, 1.18], [3.83, 4.68, 1.16], [2.55, 6.87, 1.15], [7.61, 2.48, 1.16], [-1.22, 1.81, 3.2], [-2.48, 4.0, 3.18], [-3.74, 6.19, 3.21], [1.31, 1.81, 3.22], [0.05, 4.0, 3.2], [-1.2, 6.18, 3.2], [3.86, 1.81, 3.23], [2.59, 4.01, 3.22], [1.32, 6.19, 3.22], [6.38, 1.8, 3.22], [5.12, 4.0, 3.2], [3.85, 6.19, 3.2], [2.58, 8.37, 3.22], [-2.46, 5.52, 5.26], [2.61, 1.14, 5.28], [1.35, 3.33, 5.26], [0.08, 5.51, 5.26], [-1.18, 7.7, 5.27], [3.88, 3.33, 5.27], [2.62, 5.52, 5.28], [1.35, 7.7, 5.28], [6.4, 3.32, 5.26], [5.14, 5.52, 5.27], [-4.98, 5.52, 5.28], [0.08, 1.13, 5.26], [-1.19, 3.32, 5.25], [-1.19, 4.84, 7.28], [-2.42, 7.03, 7.33], [2.65, 2.67, 7.34], [1.37, 4.86, 7.32], [0.11, 7.03, 7.33], [5.17, 2.65, 7.32], [3.89, 4.84, 7.34], [2.63, 7.03, 7.35], [7.71, 2.64, 7.3], [6.43, 4.82, 7.33], [-3.69, 4.83, 7.34], [-4.92, 7.02, 7.33], [0.12, 2.62, 7.28], [0.07, 4.11, 9.22], [-1.1, 6.36, 9.36], [3.97, 1.99, 9.41], [2.58, 4.2, 9.47], [1.33, 6.39, 9.47], [6.49, 2.04, 9.38], [5.15, 4.19, 9.41], [3.88, 6.37, 9.4], [2.72, 8.58, 9.38], [-1.08, 1.95, 9.36], [-2.39, 4.1, 9.4], [-3.59, 6.29, 9.43], [1.49, 1.97, 9.39], [0.3, 1.85, 11.43], [-1.86, 5.42, 11.39], [-0.86, 7.88, 11.4], [3.87, 3.53, 11.42], [2.59, 5.85, 11.44], [3.95, 8.02, 11.47], [-3.75, 3.7, 11.43], [-0.96, -0.45, 11.45], [6.53, 3.88, 11.41], [2.94, 1.13, 11.42], [0.54, 4.44, 11.55]]}, "run_times": ["search for forms and paths on the learned potential PET-MAD, 27 runs (107 to 161 atoms): 2 to 2,925 s each on 8 vCPUs (AMD EPYC, AMD EPYC 9755, Intel Xeon).", "search for forms and paths on the learned potential PET-MAD, 2 runs (159 to 161 atoms): 6,228 to 13,465 s each on 16 vCPUs (AMD EPYC 9755, Intel Xeon 6975P-C).", "force constants on the learned potential PET-MAD, from which DFT's optimiser starts, 39 runs (159 to 161 atoms): 75 to 240 s each on 8 vCPUs (AMD EPYC 9755).", "r²SCAN relaxations of forms, paths and saddles in the DFT code, 50 runs (159 to 161 atoms): 19 to 312 s each on one H100.", "r²SCAN single point, with a search for lower electronic states, in the DFT code, 23 runs (107 to 161 atoms): 32 to 88 s each on one H100.", "PBEsol stresses of the perfect crystal, for its lattice, in the DFT code (1 atoms): 4 s on 16 vCPUs (AMD EPYC).", "PBEsol single point, with a search for lower electronic states, in the DFT code, 13 runs (107 to 161 atoms): 23 to 41 s each on one H100.", "RPBE stresses of the perfect crystal, for its lattice, in the DFT code (1 atoms): 5 s on 16 vCPUs (AMD EPYC).", "RPBE single point, with a search for lower electronic states, in the DFT code, 13 runs (107 to 161 atoms): 26 to 60 s each on one H100.", "r²SCAN single point, with a search for lower electronic states, in the DFT code (160 atoms): 44 s on one H200.", "PBEsol single point, with a search for lower electronic states, in the DFT code (160 atoms): 29 s on one H200.", "RPBE single point, with a search for lower electronic states, in the DFT code (160 atoms): 29 s on one H200.", "r²SCAN relaxations of forms, paths and saddles in the DFT code, 7 runs (107 to 108 atoms): 246 to 1,518 s each on 16 vCPUs (AMD EPYC, AMD EPYC 9755, Intel Xeon Platinum 8488C)."]}